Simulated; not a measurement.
{"formula": "TiRuRhIn", "space_group": "F-43m", "property": "relaxed structure and formation energy", "method": {"name": "r²SCAN", "program": "dft", "known_error": "On alloys and other crystals with few anions or none in our tests, it missed measured formation enthalpies by 0.05 eV per atom and volumes by 1.5% on average. Its competing phases and elements may have used any of our builds. Put on one zero, their energies agreed within 0.13 meV per atom in nine of ten, but about one magnetic run in fifty ended in another state."}, "notes": ["A learned potential took the relaxation's first steps, and DFT finished it. No distortion of lower symmetry was looked for, except any that an order of spins or orbitals brings, so the crystal may be unstable against one.", "The hull is built from a list of measured and predicted phases of these elements, in the same method. Most of those were relaxed by a learned potential and then loosely by DFT, which in a few left the potential's cell as it was.", "In our tests the cohesive energies of 22 transition metals missed by 0.4 eV per atom on average, and a compound carries its elements' errors in proportion.", "The states at the Fermi level are averaged over about 0.1 eV.", "Our list of phases has no other structure of this formula, so none was compared."], "structure": {"cell": {"a": 6.264}, "sites": [["Ti", "4a", 0, 0, 0], ["Ru", "4c", 0.25, 0.25, 0.25], ["Rh", "4d", 0.75, 0.75, 0.75], ["In", "4b", 0.5, 0.5, 0.5]], "relaxed_in": "r²SCAN", "before_relaxation": {"source": "a calculated one from the Alexandria database", "space_group": "F-43m", "cell": {"a": 6.312}, "sites": [["Ti", "4a", 0, 0, 0], ["Ru", "4c", 0.25, 0.25, 0.25], ["Rh", "4d", 0.75, 0.75, 0.75], ["In", "4b", 0.5, 0.5, 0.5]]}}, "values": {"formation_energy_eV_per_atom": -0.665, "energy_above_hull_meV_per_atom": 12, "cohesive_energy_eV_per_atom": 5.37, "band_gap_eV": 0.0, "states_at_fermi_level_per_eV_per_atom": 0.1, "unenhanced_sommerfeld_coefficient_mJ_per_K2_per_mol_of_atoms": 0.24, "density_g_per_cm3": 9.91, "volume_Å3_per_atom": 15.36, "magnetic_order": "none", "dimensions_of_bonding": 3, "is_polar": false, "nearest_neighbours_Å": {"Ru–In": 2.71, "Ti–Rh": 2.71, "Ti–Ru": 2.71}, "neighbours": {"Ti": "4 Rh at 2.71 Å, 4 Ru at 2.71 Å and 6 In at 3.13 Å", "Ru": "4 Ti at 2.71 Å, 4 In at 2.71 Å and 6 Rh at 3.13 Å", "Rh": "4 Ti at 2.71 Å, 4 In at 2.71 Å and 6 Ru at 3.13 Å", "In": "4 Ru at 2.71 Å, 4 Rh at 2.71 Å and 6 Ti at 3.13 Å"}, "lowest_mixture_of_other_formulas": [{"formula": "RhIn", "space_group": "Pm-3m", "share_of_atoms": 0.5, "formation_energy_eV_per_atom": -0.515, "structure_is_from": "the Materials Project"}, {"formula": "TiRu", "space_group": "Pm-3m", "share_of_atoms": 0.5, "formation_energy_eV_per_atom": -0.839, "structure_is_from": "the Materials Project"}], "energy_above_that_mixture_meV_per_atom": 12}, "notes_on_the_results": {"notes": ["The formation energy is relative to ω-Ti (lower in r²SCAN than its usual form), hcp Ru, fcc Rh and tetragonal In.", "No lower state came from starting with parallel spins.", "It has no gap, as the valence and conduction bands overlap, by at least 0.40 eV."]}, "run_times": {"relaxation_and_ground_state": ["The learned potential PET-MAD, first guess at the structure, which DFT may not use (4 atoms): 12 s on 4 vCPUs (AMD EPYC).", "r²SCAN single point, 4 runs (4 atoms): from 6 s (8×8×8 k-mesh, light settings) to 8 s (8×8×8 k-mesh, spin-polarised, light settings) on 4 vCPUs (AMD EPYC), summing to 28 s.", "r²SCAN relaxation, 2 runs (4 atoms, 4 steps): 9 s (9×9×9 k-mesh) and 19 s (15×15×15 k-mesh) on 4 vCPUs (AMD EPYC).", "r²SCAN single point with band energies, 3 runs (4 atoms, 9×9×9 k-mesh): from 6 s (bands at 8 k-points) to 15 s (bands at 377 k-points) on 4 vCPUs (AMD EPYC), summing to 32 s.", "Together these used 6.7 vCPU-minutes."]}}